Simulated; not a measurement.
{"formula": "CrTa4Te4", "space_group": "Pbam", "property": "Bader charges", "method": {"name": "r²SCAN+rVV10, with Bader's analysis of the density", "program": "our DFT code", "known_error": "In our tests on over 100 crystals, our DFT code's and VASP's mean charges of an element differed by 0.01 e in the median, and by about 0.3 e at most, in perchlorates, where our DFT code's match a calculation with all the electrons."}, "notes": ["A Bader charge is not an oxidation state: in a salt it's usually smaller, and in an alloy it also counts how the atoms share the space.", "Our own script averages the atoms' charges, and gives any maximum of the density on a bond between two like atoms of a non-metal or metalloid to those atoms.", "Electrons between the atoms, as in an electride, count as an atom's unless the density has a maximum there.", "The values leave out spin–orbit coupling."], "values": {"mean_charges_e": {"Cr": -0.54, "Ta": 0.89, "Te": -0.76}, "mean_basin_volumes_Å3": {"Cr": 12.8, "Ta": 16.1, "Te": 39.7}}, "structure": {"cell": {"a": 10.65, "b": 18.537, "c": 4.802}, "sites": [["Cr", "4e", 0, 0, 0.25], ["Ta", "4g", 0.0651, 0.1205, 0], ["Ta", "4g", 0.2112, 0.9632, 0], ["Ta", "4h", 0.103, 0.8887, 0.5], ["Ta", "4h", 0.195, 0.0596, 0.5], ["Te", "4g", 0.1683, 0.6008, 0], ["Te", "4g", 0.1738, 0.8116, 0], ["Te", "4h", 0.1078, 0.2052, 0.5], ["Te", "4h", 0.1431, 0.4363, 0.5]], "relaxed_in": "r²SCAN+rVV10", "starting_structure": "a calculated one from the Materials Project"}, "ground_state": {"method": "r²SCAN+rVV10", "program": "our DFT code", "energy_above_hull_meV_per_atom": 0, "magnetic_order": "none"}, "notes_on_the_results": {"notes": ["The remaining notes are on the crystal's structure and ground state.", "Spin–orbit coupling takes the ground state's density of states at the Fermi level from 0.19 to 0.31 per eV per atom."]}, "run_times": {"this_property": ["Our DFT code, r²SCAN+rVV10 single point with Bader charges (36 atoms, 96 k-points): 2.2 min on 16 vCPUs (AMD EPYC)."]}}